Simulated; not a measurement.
{"formula": "C13H15Cl2NO2", "space_group": "P-1", "property": "refractive index and optical absorption", "method": {"name": "r²SCAN+rVV10 by independent particles, moved to HSE06's gap, without excitons, local fields, phonons or spin–orbit coupling", "program": "dft", "known_error": "In our tests on three crystals of molecules or rare-gas atoms the refractive index was 6 to 9% too high, partly because their relaxed cells are denser than the measured ones."}, "notes": ["Local fields, which are strong in a molecule or a molecular ion, would lower the index most along its bonds, and can halve the birefringence, though they hardly changed a carbonate's.", "The onsets rest on HSE06's gap, which is too narrow in such crystals, and leave out excitons, which lower a real edge and so take back much of that error, or reverse it. In our two tests, that gap lay 0.3 and 0.4 eV above the measured edge of absorption.", "Coordinates of k are in the reciprocal axes of the conventional cell.", "The remaining notes are on the crystal's structure and ground state.", "In a crystal of molecules, the gap in r²SCAN+rVV10 was typically 35 to 45% narrower than by G₀W₀ in our tests."], "caution": "The crystal's structure or ground state is in some doubt; see the notes after the results.", "structure": {"cell": {"a": 7.443, "b": 9.094, "c": 10.233, "alpha": 101.29, "beta": 97.43, "gamma": 100.67}, "sites": [["C", "2i", 0.1373, 0.1206, 0.3487], ["C", "2i", 0.1183, 0.3565, 0.2926], ["C", "2i", 0.1798, 0.0638, 0.2253], ["C", "2i", 0.1587, 0.3046, 0.1665], ["C", "2i", 0.1928, 0.1563, 0.1296], ["C", "2i", 0.234, 0.1039, -0.0034], ["C", "2i", 0.2645, 0.9623, 0.952], ["C", "2i", 0.3019, 0.8999, 0.8197], ["C", "2i", 0.3226, 0.7471, 0.7916], ["C", "2i", 0.3154, 0.9823, 0.7176], ["C", "2i", 0.3627, 0.6791, 0.6684], ["C", "2i", 0.3519, 0.9147, 0.5935], ["C", "2i", 0.3799, 0.7653, 0.5709], ["H", "2i", 0.1373, 0.671, 0.167], ["H", "2i", 0.0822, 0.3008, 0.4772], ["H", "2i", 0.1208, 0.0547, 0.4252], ["H", "2i", 0.088, 0.4688, 0.3246], ["H", "2i", 0.1988, 0.9468, 0.2032], ["H", "2i", 0.1605, 0.3793, 0.0958], ["H", "2i", 0.3312, 0.6541, 0.1333], ["H", "2i", 0.2589, 0.8822, 0.0183], ["H", "2i", 0.2369, 0.1854, 0.9318], ["H", "2i", 0.303, 0.6821, 0.869], ["H", "2i", 0.2948, 0.099, 0.7337], ["H", "2i", 0.381, 0.5619, 0.6484], ["H", "2i", 0.3609, 0.9773, 0.5142], ["H", "2i", 0.3185, 0.3819, 0.8058], ["H", "2i", 0.5415, 0.482, 0.0938], ["O", "2i", 0.2117, 0.6702, 0.0955], ["O", "2i", 0.5584, 0.5892, 0.1364], ["N", "2i", 0.1106, 0.265, 0.3808], ["Cl", "2i", 0.0558, 0.2962, 0.6784], ["Cl", "2i", 0.4438, 0.6887, 0.4195]], "relaxed_in": "r²SCAN+rVV10", "starting_structure": "a measured one from the Crystallography Open Database"}, "values": {"refractive_index_at_long_wavelengths": 1.9, "electronic_permittivity": 3.61, "refractive_index_at_589_nm": 2.08, "refractive_index_at_589_nm_by_polarisation": {"at 27° from a": 1.58, "at 27° from b": 1.85, "at 39° from c": 2.66}, "birefringence_at_long_wavelengths": 0.732, "birefringence_at_589_nm": 1.077, "abbe_number": null, "onset_of_direct_absorption_at_1_per_μm_eV": 2.68, "onset_above_band_gap_eV": 0.07, "onset_of_direct_absorption_at_10_per_μm_eV": 3.0, "direct_absorption_at_589_nm_per_μm": 0, "efficiency_of_an_ideal_solar_cell_0.5_μm_thick_by_direct_absorption_percent": 8.7}, "ground_state": {"method": "r²SCAN+rVV10", "program": "dft", "energy_above_hull_meV_per_atom": 182, "magnetic_order": "none"}, "notes_on_the_results": {"notes": ["Every transition is moved up by 0.60 eV, which makes the least direct gap 2.62 eV, as in HSE06. That is also its band gap, to within 0.02 eV.", "The transition across r²SCAN+rVV10's least direct gap, at the zone-boundary point k = (0.5, 0, 0), is forbidden or nearly so: its Kane energy 2|p|²/m is under 0.01 eV. The first transition at that point whose mean Kane energy is 1 eV or more lies 0.39 eV higher.", "Some polarisation reaches 1 per μm at 2.64 eV, and each has done so by 3.56 eV. But they don't all reach it at once until 3.82 eV.", "Up to 10 eV, the mean ε₂, smoothed by 0.1 eV, has peaks of 8.8 at 3.2 eV, 2.4 at 6.2 eV and 1.4 at 8.0 eV.", "The mean index rises by 0.2621 from 656 to 486 nm, for an Abbe number of 4.1, which doesn't count, since the crystal absorbs at or near those wavelengths.", "Sunlight (AM1.5G) offers 4.9 mA/cm² above the band gap of 2.61 eV, of which a film 500 nm thick on a mirror, with no reflection at its front, absorbs 4.1. With only the radiative loss of a perfect absorber with that gap, a film's efficiency would be 8.7%.", "The remaining notes are on the crystal's structure and ground state.", "The crystal's relaxation moved far from the starting structure.", "Its volume ends 7% smaller than in the measured structure from which it began. The calculation leaves out thermal and zero-point expansion.", "Started from a learned potential's guess instead, DFT relaxes the crystal into another form, with space group P-1 and 10.12 Å³ per atom, which is 5 meV per atom lower."]}, "run_times": {"this_property": ["HSE06 single point with band energies (66 atoms, 18 k-points, bands at 6 k-points): 41 s on 32 vCPUs (Intel Xeon).", "r²SCAN+rVV10 single point with independent-particle optics (66 atoms, 36 k-points, 257 bands, k·p interpolation between the k-points): 47 s on 16 vCPUs (AMD EPYC).", "r²SCAN+rVV10 single point with independent-particle optics (66 atoms, 36 k-points, 1 k-point for the optics, 86 empty bands): 65 s on 16 vCPUs (Intel Xeon).", "Together these used 52 vCPU-minutes."]}}